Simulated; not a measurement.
{"formula": "Nb6Mo5Pt", "space_group": "Immm", "property": "orbital make-up of the electronic states", "method": {"name": "r²SCAN, with Löwdin's projections of the states", "program": "our DFT code", "known_error": "In our tests on 61 crystals, our DFT code and VASP agreed within 0.05 eV on a centre and 1 point on a share nine times in ten, but another choice of orbitals often changes a share by 10 to 60% of itself, and typically moves a centre by 0.1 eV, or by 0.3 for an early metal's d and 0.7 for a metal's p."}, "notes": ["Our DFT code projects the states on free atoms' orbitals, made orthogonal by Löwdin's method, and our own script averages over energy, so counts and shares are approximate.", "A shell's centre is the mean energy of the middle 80% of its filled states, over all its element's atoms, and its marks are the means around their 10% and 90% points. Its count includes its share of the bonds, so a formally empty shell has one too.", "Energies are from the Fermi level, and states are counted down to −12 eV, or −17 for Nb 4d and Mo 4d. A shell may have gaps between its marks, so its centre is a mean and needn't be a level. Weight in a distant band can pull a mark far out, and the centre too.", "Densities of states are of both spins, and are converged to about 5%, except beside narrow peaks and in dips. Those at the Fermi level are averaged over about 0.1 eV, so beside a steep edge they take in its tail.", "The rest of the states lies in shells that aren't named, such as most elements' outer s, or in no orbital, as between the atoms. Most metals' empty p shells aren't projected on, so their neighbours' counts and shares take in part of that weight.", "These states are calculated without spin–orbit coupling, which would split Pt 5d."], "structure": {"cell": {"a": 4.554, "b": 6.429, "c": 13.652}, "sites": [["Nb", "4g", 0, 0.2417, 0], ["Nb", "8l", 0, 0.2536, 0.3308], ["Mo", "2b", 0, 0.5, 0.5], ["Mo", "4i", 0, 0, 0.1673], ["Mo", "4j", 0.5, 0, 0.3373], ["Pt", "2c", 0.5, 0.5, 0]], "relaxed_in": "r²SCAN", "starting_structure": "a calculated one from the Alexandria database"}, "values": {"filled_shells": {"Nb 4d": {"electrons_per_atom": 4.1, "centre_eV": -2.4, "lower_mark_eV": -4.5, "upper_mark_eV": -0.8}, "Mo 4d": {"electrons_per_atom": 5.3, "centre_eV": -2.17, "lower_mark_eV": -4.0, "upper_mark_eV": -0.7}, "Pt 5d": {"electrons_per_atom": 8.7, "centre_eV": -4.49, "lower_mark_eV": -5.1, "upper_mark_eV": -2.2}}, "states_at_the_fermi_level_per_eV_per_atom": 0.47, "mean_states_per_eV_per_atom_in_ranges_from_the_fermi_level": {"−1.5 to 0 eV": 1.02, "−0.3 to 0 eV": 0.56, "0 to 0.3 eV": 0.44, "0 to 1.5 eV": 0.64}, "shares_at_the_fermi_level_percent": {"Mo 4d": 45, "Nb 4d": 34, "Pt 5d": 5, "the rest": 16}, "states_at_the_fermi_level_per_eV_per_atom_of_its_element": {"Nb 4d": 0.32, "Mo 4d": 0.5, "Pt 5d": 0.27}}, "ground_state": {"method": "r²SCAN", "program": "our DFT code", "energy_above_hull_meV_per_atom": 4, "magnetic_order": "none"}, "notes_on_the_results": {"notes": ["Within 1.5 eV of the Fermi level the density of states, per eV and atom and averaged over about 0.1 eV, is highest (1.46) at −1.05 eV. Within 1.5 eV of the Fermi level it is lowest (0.42) at +0.15 eV."]}, "run_times": {"this_property": ["Our DFT code, r²SCAN single point with density of states (12 atoms, 8×8×8 k-mesh, 15×15×15 k-mesh for the density of states): 70 s on 16 vCPUs (AMD EPYC)."]}}